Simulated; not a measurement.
{"material": "amorphous SiO₂/largely crystalline HfO₂ with an oxide layer of 75% V and 25% Ge", "family": "dipole layers between amorphous silica and largely crystalline hafnia", "design": {"dopant": "Ge", "codopant": "V", "share": 75}, "added_cations_1e14_per_cm2": {"Ge": 1.81, "V": 5.44}, "method": "Learned potentials made this structure. NEP89 quenched the two films, and PET-MAD relaxed them, and then, with every mass set to 25 u, melted the middle of the stack at 5000 K, held it at 3200 K for 4.5 ps, cooled it to 1400 K in 9 ps and then to 100 K, and relaxed it. r²SCAN at 500 eV (PAW, Γ point, dipole correction) then relaxed it for up to 12 steps, towards 0.12 eV/Å. Atoms tagged 0 stayed where the potentials put them, and those tagged 2 moved as one body. The undoped stacks' and crystalline oxides' values were calculated beforehand in the DFT code, with the same PAW files. A threshold shift is the vacuum step of a blank, which is the same stack with a layer of HfO₂, less this stack's.", "check_against_measurements": "This method missed its check: for six elements, differences between mean shifts were 0.32 V off, where 0.25 was allowed and predicting no change gives 0.44. That supports a large change's direction, and not its size. The other quantities are unchecked. No measured shift was compared for Ge. No measured shift was compared for V.", "limits": "There is no silicon channel, gate metal or fixed charge, and the layer was put at the interface by hand. The potentials have no explicit long-range electrostatics. PET-MAD's energies favour large dipoles more than r²SCAN's do, so it probably exaggerates differences between layers. The slab's free faces can set its gap. The melt's height is fixed by an assumed volume for each oxide, which the added thickness mostly repeats.", "note": "This is one small glass. Its step scatters from glass to glass by 0.6 to 1.2 V, depending on the layer, so only the mean of many is a prediction. A state's shares are as the DFT code divides it among the atoms, and another division would give other shares.", "zero_of_the_shifts": "The blank only adds HfO₂ to HfO₂, which should shift nothing, yet its vacuum step lies 0.26 ± 0.05 V from that of the stack with no layer, for an unknown cause. So the zero of these shifts is unsure by about that much, and those from the blank were mostly more negative than the measured ones.", "threshold_shift_of_all_cells_V": {"mean": -0.283, "standard_error": 0.065, "cells": 126, "mean_from_the_stack_with_no_layer": -0.012}, "r2SCAN": {"vacuum_step_hafnia_less_silica_eV": -0.579, "slab_gap_eV": 1.775, "highest_filled_state_shares": {"O": 0.95, "Si": 0.0, "Hf": 0.03, "V": 0.01, "Ge": 0.01}, "lowest_empty_state_shares": {"O": 0.28, "Si": 0.01, "Hf": 0.01, "V": 0.7, "Ge": 0.0}, "threshold_shift_V": -1.212, "largest_force_left_eV_per_angstrom": 0.08, "dopants": {"Ge": {"effective_coordination_number": 4.66, "oxygen_bond_angstrom": 1.831, "share_of_its_oxygens_on_Si": 0.0, "share_of_its_oxygens_on_Hf": 0.9}, "V": {"effective_coordination_number": 3.63, "oxygen_bond_angstrom": 1.695, "share_of_its_oxygens_on_Si": 0.48, "share_of_its_oxygens_on_Hf": 0.26}}, "Si_O_Si_bridges": 42, "oxygens_on_one_Si": 12, "O_O_bonds": 0}, "structure_from_the_learned_potentials": {"cell_angstrom": [10.5, 10.5, 30.0], "elements": "O O Si O Si O Si O O O O Si O Si O O Si O O O O O O Si O O O O Si O O O Si Si Si O O Si O O Si O Si O O Si Si O O Si O Si Si O Si Si O O O O O O O O O O O Si O O Si Si Hf O O Hf O Hf Hf O O O O O O Hf O Hf O O O O O Hf Hf O Hf Hf O O Hf Hf O O Hf Hf Hf O O Hf O Hf O O O O O O Hf Hf O O O Hf O Hf O O O O O O O O O O O O Hf O O O Hf Hf O V O O O O O V O V V O O O Ge Ge O O O O O O V V O O O", "tags": "111000110001001010101111110011110111101001001100010100001011100110110101222222112212222211212222122111211211212111222212121211211121111121121121111111111111111111111111111", "positions_angstrom": [[7.668, 2.968, 10.539], [0.594, 3.765, 11.172], [9.615, 6.774, 10.111], [10.055, 2.446, 9.105], [4.059, 4.326, 6.154], [10.076, 6.903, 7.946], [5.74, 7.8, 11.801], [9.416, 1.481, 12.503], [9.13, 8.247, 6.068], [6.52, 6.773, 7.909], [8.006, 0.011, 6.0], [6.43, 1.835, 14.141], [5.602, 4.932, 6.089], [1.937, 6.441, 5.847], [0.702, 7.38, 9.879], [5.473, 0.71, 6.737], [4.286, 5.276, 11.112], [7.048, 4.171, 8.141], [7.212, 7.367, 12.218], [9.766, 10.467, 7.853], [8.617, 0.592, 10.352], [5.764, 8.194, 10.204], [2.145, 1.863, 12.64], [3.769, 1.827, 9.435], [5.343, 2.262, 9.332], [9.657, 6.865, 11.742], [3.003, 5.303, 5.309], [2.064, 6.485, 7.472], [10.146, 0.025, 12.592], [6.325, 0.847, 19.695], [2.934, 3.149, 9.794], [4.704, 6.586, 11.936], [3.913, 1.186, 6.581], [8.696, 7.734, 12.687], [6.449, 3.492, 9.561], [6.873, 1.604, 12.55], [7.94, 2.635, 14.605], [9.46, 9.825, 6.363], [5.603, 4.625, 10.387], [7.665, 1.368, 8.194], [1.809, 9.397, 6.104], [8.285, 7.636, 9.626], [6.841, 5.403, 7.086], [6.835, 9.361, 8.113], [9.071, 9.316, 12.523], [10.448, 3.924, 9.696], [6.793, 7.977, 8.968], [0.389, 10.054, 5.579], [3.007, 0.001, 5.871], [7.61, 0.188, 16.38], [3.948, 2.685, 5.862], [2.664, 4.527, 8.961], [1.074, 7.456, 8.307], [0.328, 6.162, 5.542], [9.141, 1.09, 8.869], [9.542, 6.713, 6.42], [4.81, 1.053, 13.588], [3.537, 4.511, 7.635], [6.676, 0.457, 15.087], [7.19, 9.82, 17.648], [1.085, 4.473, 8.673], [3.166, 1.264, 8.026], [1.465, 8.93, 7.667], [9.402, 5.167, 9.778], [5.354, 8.915, 12.924], [2.218, 7.992, 5.342], [0.81, 10.478, 11.437], [8.105, 1.688, 11.505], [8.254, 5.712, 6.306], [3.35, 0.716, 10.542], [6.946, 0.243, 7.243], [2.308, 0.515, 11.769], [9.88, 8.85, 24.254], [2.876, 2.352, 22.685], [8.125, 4.756, 24.681], [8.129, 0.942, 23.166], [9.874, 2.354, 22.682], [4.627, 0.942, 23.169], [4.696, 5.062, 19.201], [8.255, 1.293, 21.076], [2.877, 7.6, 22.669], [1.128, 9.994, 24.686], [9.854, 9.167, 18.967], [8.131, 9.998, 24.687], [9.878, 5.073, 22.866], [6.379, 8.851, 24.258], [6.377, 10.327, 22.876], [1.13, 6.188, 23.149], [10.272, 3.71, 18.763], [6.39, 3.929, 19.031], [4.625, 9.998, 24.691], [2.922, 9.841, 18.98], [9.883, 7.6, 22.666], [2.879, 3.606, 24.267], [6.378, 3.609, 24.262], [8.126, 2.312, 24.638], [2.818, 2.672, 20.624], [9.876, 3.606, 24.264], [9.88, 10.327, 22.87], [6.455, 6.44, 18.957], [8.176, 10.466, 19.322], [8.1, 5.198, 18.872], [4.629, 2.31, 24.642], [1.454, 4.818, 17.268], [6.437, 7.594, 20.586], [1.128, 0.941, 23.164], [9.945, 2.608, 20.542], [1.186, 6.541, 21.025], [1.128, 7.552, 24.625], [9.878, 7.768, 20.512], [1.128, 4.75, 24.682], [1.256, 5.276, 19.329], [8.311, 3.815, 20.495], [9.794, 1.173, 19.089], [6.378, 5.074, 22.861], [8.131, 7.558, 24.62], [6.373, 2.353, 22.682], [2.88, 5.07, 22.868], [2.933, 7.942, 20.472], [8.129, 6.191, 23.147], [4.621, 0.904, 17.908], [4.63, 4.755, 24.683], [8.135, 6.449, 21.014], [2.878, 8.849, 24.257], [8.018, 4.156, 17.089], [3.043, 0.745, 16.831], [1.124, 2.307, 24.639], [4.649, 6.477, 20.99], [4.132, 1.04, 20.9], [3.703, 9.896, 15.397], [6.38, 7.603, 22.668], [7.965, 8.95, 20.597], [9.913, 6.283, 19.165], [8.998, 9.921, 15.847], [1.175, 1.198, 20.937], [3.649, 4.999, 14.825], [4.632, 7.557, 24.62], [0.428, 10.272, 14.049], [6.544, 2.675, 20.578], [2.878, 10.325, 22.873], [1.287, 4.177, 13.716], [1.111, 3.816, 20.901], [4.628, 6.189, 23.147], [0.946, 10.432, 19.248], [3.487, 4.316, 12.133], [0.14, 9.562, 15.634], [4.654, 4.639, 17.211], [4.711, 3.614, 20.834], [5.54, 3.021, 14.831], [9.64, 4.951, 15.303], [0.371, 7.894, 15.75], [9.487, 6.54, 15.641], [1.119, 10.254, 16.877], [4.218, 3.862, 15.745], [4.275, 10.018, 13.777], [10.418, 2.516, 16.167], [3.218, 5.693, 9.936], [2.887, 6.635, 19.035], [4.646, 0.086, 19.48], [0.945, 3.182, 17.432], [2.944, 4.06, 19.212], [2.988, 2.501, 16.0], [1.83, 1.828, 18.32], [8.549, 6.625, 16.975], [1.156, 8.97, 20.671], [2.897, 9.855, 12.747], [8.72, 3.05, 16.063], [1.877, 3.597, 12.394], [8.056, 1.629, 16.985], [4.909, 8.952, 20.182], [8.752, 7.343, 14.249]]}, "structure_after_r2SCAN": {"cell_angstrom": [10.5, 10.5, 30.0], "elements": "O O Si O Si O Si O O O O Si O Si O O Si O O O O O O Si O O O O Si O O O Si Si Si O O Si O O Si O Si O O Si Si O O Si O Si Si O Si Si O O O O O O O O O O O Si O O Si Si Hf O O Hf O Hf Hf O O O O O O Hf O Hf O O O O O Hf Hf O Hf Hf O O Hf Hf O O Hf Hf Hf O O Hf O Hf O O O O O O Hf Hf O O O Hf O Hf O O O O O O O O O O O O Hf O O O Hf Hf O V O O O O O V O V V O O O Ge Ge O O O O O O V V O O O", "tags": "111000110001001010101111110011110111101001001100010100001011100110110101222222112212222211212222122111211211212111222212121211211121111121121121111111111111111111111111111", "positions_angstrom": [[7.667, 2.958, 10.533], [0.613, 3.784, 11.177], [9.617, 6.769, 10.096], [10.055, 2.446, 9.105], [4.059, 4.326, 6.154], [10.076, 6.903, 7.946], [5.768, 7.777, 11.782], [9.494, 1.49, 12.42], [9.13, 8.247, 6.068], [6.52, 6.773, 7.909], [8.006, 0.011, 6.0], [6.632, 1.851, 14.185], [5.602, 4.932, 6.089], [1.937, 6.441, 5.847], [0.708, 7.373, 9.873], [5.473, 0.71, 6.737], [4.302, 5.275, 11.104], [7.048, 4.171, 8.141], [7.235, 7.314, 12.176], [9.766, 10.467, 7.853], [8.607, 0.578, 10.334], [5.755, 8.179, 10.188], [2.17, 1.815, 12.568], [3.786, 1.821, 9.426], [5.352, 2.274, 9.318], [9.677, 6.855, 11.725], [3.003, 5.303, 5.309], [2.064, 6.485, 7.472], [10.186, 0.009, 12.488], [6.653, 1.123, 19.458], [2.932, 3.13, 9.786], [4.707, 6.585, 11.932], [3.913, 1.186, 6.581], [8.707, 7.754, 12.633], [6.455, 3.498, 9.557], [6.959, 1.601, 12.579], [8.116, 2.609, 14.631], [9.46, 9.825, 6.363], [5.625, 4.64, 10.382], [7.665, 1.368, 8.194], [1.809, 9.397, 6.104], [8.29, 7.64, 9.615], [6.841, 5.403, 7.086], [6.835, 9.361, 8.113], [9.078, 9.331, 12.41], [10.459, 3.923, 9.702], [6.793, 7.977, 8.968], [0.389, 10.054, 5.579], [3.007, 0.001, 5.871], [7.757, 0.096, 16.337], [3.948, 2.685, 5.862], [2.667, 4.514, 8.963], [1.074, 7.456, 8.307], [0.328, 6.162, 5.542], [9.141, 1.09, 8.869], [9.542, 6.713, 6.42], [4.851, 1.034, 13.571], [3.537, 4.511, 7.635], [6.807, 0.44, 15.074], [7.358, 9.774, 17.638], [1.091, 4.464, 8.667], [3.166, 1.264, 8.026], [1.465, 8.93, 7.667], [9.405, 5.161, 9.763], [5.454, 8.948, 12.849], [2.218, 7.992, 5.342], [0.849, 10.446, 11.329], [8.144, 1.688, 11.487], [8.254, 5.712, 6.306], [3.414, 0.682, 10.512], [6.946, 0.243, 7.243], [2.346, 0.458, 11.711], [10.235, 9.086, 24.014], [3.232, 2.589, 22.446], [8.481, 4.993, 24.441], [8.484, 1.178, 22.926], [10.23, 2.591, 22.443], [4.983, 1.178, 22.929], [4.992, 5.305, 19.006], [8.589, 1.534, 20.841], [3.232, 7.836, 22.429], [1.484, 10.23, 24.446], [10.181, 9.37, 18.77], [8.487, 10.235, 24.447], [10.234, 5.309, 22.626], [6.734, 9.087, 24.018], [6.732, 10.563, 22.637], [1.485, 6.424, 22.909], [10.845, 3.815, 18.528], [6.706, 4.205, 18.807], [4.98, 10.234, 24.452], [3.254, 10.084, 18.603], [10.239, 7.837, 22.426], [3.234, 3.842, 24.027], [6.733, 3.845, 24.022], [8.481, 2.549, 24.398], [3.148, 2.891, 20.387], [10.232, 3.843, 24.025], [10.235, 10.563, 22.631], [6.706, 6.712, 18.741], [8.514, 10.706, 19.139], [8.361, 5.505, 18.699], [4.985, 2.547, 24.402], [1.804, 5.044, 16.964], [6.764, 7.883, 20.35], [1.484, 1.178, 22.925], [10.326, 2.847, 20.303], [1.557, 6.76, 20.762], [1.483, 7.788, 24.385], [10.238, 7.969, 20.274], [1.484, 4.987, 24.443], [1.593, 5.454, 19.043], [8.685, 4.032, 20.217], [10.148, 1.373, 18.9], [6.734, 5.31, 22.621], [8.486, 7.794, 24.38], [6.729, 2.589, 22.442], [3.235, 5.307, 22.629], [3.274, 8.109, 20.256], [8.484, 6.427, 22.907], [5.02, 1.041, 17.561], [4.985, 4.991, 24.443], [8.449, 6.665, 20.722], [3.233, 9.085, 24.017], [8.524, 4.11, 17.079], [3.319, 0.801, 16.71], [1.479, 2.544, 24.399], [4.985, 6.718, 20.771], [4.422, 1.247, 20.594], [3.805, 9.844, 15.328], [6.735, 7.84, 22.428], [8.317, 9.19, 20.427], [10.264, 6.467, 18.942], [9.145, 9.86, 15.777], [1.512, 1.421, 20.738], [3.941, 5.113, 14.598], [4.987, 7.793, 24.38], [0.49, 10.282, 13.923], [6.903, 2.94, 20.348], [3.233, 10.561, 22.633], [1.41, 4.076, 13.742], [1.481, 4.063, 20.712], [4.984, 6.426, 22.908], [1.277, 10.648, 19.061], [3.524, 4.269, 12.094], [0.309, 9.598, 15.529], [4.954, 4.845, 16.98], [5.043, 3.854, 20.604], [5.65, 2.974, 14.831], [9.879, 5.108, 15.083], [0.574, 7.931, 15.604], [9.654, 6.632, 15.507], [1.322, 10.373, 16.678], [4.393, 4.012, 15.618], [4.338, 10.004, 13.711], [10.721, 2.594, 16.045], [3.226, 5.683, 9.931], [3.271, 6.817, 18.801], [5.01, 0.322, 19.192], [1.488, 3.336, 17.11], [3.282, 4.225, 18.925], [3.036, 2.718, 15.978], [2.206, 1.938, 18.172], [8.725, 6.643, 16.876], [1.54, 9.185, 20.446], [2.946, 9.809, 12.685], [9.015, 2.914, 16.081], [1.923, 3.549, 12.368], [8.332, 1.495, 16.987], [5.215, 9.199, 19.934], [8.791, 7.452, 14.206]]}, "run_times": ["melt and quench of 2 cells with the learned potential PET-MAD, 64 runs (171 atoms): 2,425 to 5,981 s each on 4 vCPUs (AMD EPYC, Intel Xeon).", "r²SCAN relaxation, 128 runs (171 atoms): 120 to 1,253 s each on 16 vCPUs (AMD EPYC, Intel Xeon).", "HSE06 single point, 4 runs (171 atoms): 640 to 1,909 s each on 16 vCPUs (AMD EPYC, Intel Xeon)."]}